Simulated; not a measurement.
{"formula": "Fe2Ti2O7", "space_group": "C2/m", "property": "infrared spectrum", "method": {"name": "r²SCAN+U (U = 2.5 eV on Fe and 1.4 eV on Ti), from the harmonic vibrations at Γ and the Born charges, with those charges from Berry phases, and with the electronic permittivity in HSE06", "program": "dft", "known_error": "In our tests of r²SCAN on 200 measured infrared and Raman lines of 41 crystals, half of the frequencies were within 1.6% and nine in ten within 7%, soft ones worst, but no intensity was compared with a measurement; none of those tests was on a magnet."}, "notes": ["In our tests HSE06's electronic permittivity was 5% below the measured one in MnO, and 7 to 25% below PBEsol+U's in four oxides.", "By symmetry, the optical modes are 8Ag + 7Bg, seen in Raman spectra alone; and 6Au + 9Bu, seen in infrared spectra alone.", "Only a few kinds of bond are examined in naming a mode's motion, so it may also stretch others.", "The lines are at their harmonic, transverse frequencies. Stability away from Γ wasn't calculated. Intensities are areas, averaged over directions and for a mole of the formula as it's written. A relative one has the largest as 100, and is null where symmetry forbids the line. Brackets give the direction of the field that is absorbed. Only the main shares of the kinetic energy are given.", "The remaining notes are on the crystal's structure and ground state.", "In our tests on oxides, the gap in r²SCAN with a U missed measured ones by 0.5 eV on average, and was about as often too wide as too narrow.", "r²SCAN+U can choose the wrong magnetic order, or give one to a crystal that really has none."], "caution": "Some of these results are doubtful; see the notes after them.", "values": {"infrared_active_lines": 15, "strongest_line_cm-1": 659, "its_intensity_km_per_mol": 2512, "total_intensity_km_per_mol": 16253, "highest_polar_longitudinal_frequency_cm-1": 1027, "lines": [{"frequency_cm-1": 82, "symmetry": "Bg", "relative_intensity": null, "raman_active": true, "kinetic_energy": "O 67%, Ti 29%"}, {"frequency_cm-1": 85, "symmetry": "Au (∥ b)", "relative_intensity": 4, "raman_active": false, "kinetic_energy": "O 96%"}, {"frequency_cm-1": 132, "symmetry": "Bu (⊥ b)", "relative_intensity": 12, "raman_active": false, "kinetic_energy": "O 88%"}, {"frequency_cm-1": 165, "symmetry": "Bg", "relative_intensity": null, "raman_active": true, "kinetic_energy": "Fe 92%"}, {"frequency_cm-1": 177, "symmetry": "Bu (⊥ b)", "relative_intensity": 3, "raman_active": false, "kinetic_energy": "Fe 47%, Ti 39%"}, {"frequency_cm-1": 191, "symmetry": "Bg", "relative_intensity": null, "raman_active": true, "kinetic_energy": "Fe 57%, O 38%"}, {"frequency_cm-1": 209, "symmetry": "Ag", "relative_intensity": null, "raman_active": true, "kinetic_energy": "Fe 48%, O 30%, Ti 22%"}, {"frequency_cm-1": 226, "symmetry": "Au (∥ b)", "relative_intensity": 5, "raman_active": false, "kinetic_energy": "O 86%"}, {"frequency_cm-1": 250, "symmetry": "Bu (⊥ b)", "relative_intensity": 15, "raman_active": false, "kinetic_energy": "O 81%, Ti 16%"}, {"frequency_cm-1": 267, "symmetry": "Bu (⊥ b)", "relative_intensity": 92, "raman_active": false, "kinetic_energy": "O 63%, Fe 26%"}, {"frequency_cm-1": 286, "symmetry": "Bg", "relative_intensity": null, "raman_active": true, "kinetic_energy": "O 79%"}, {"frequency_cm-1": 300, "symmetry": "Ag", "relative_intensity": null, "raman_active": true, "kinetic_energy": "O 69%, Fe 30%"}, {"frequency_cm-1": 309, "symmetry": "Au (∥ b)", "relative_intensity": 14, "raman_active": false, "kinetic_energy": "Fe 43%, O 29%, Ti 29%"}, {"frequency_cm-1": 321, "symmetry": "Ag", "relative_intensity": null, "raman_active": true, "kinetic_energy": "O 84%, Ti 16%"}, {"frequency_cm-1": 337, "symmetry": "Au (∥ b)", "relative_intensity": 13, "raman_active": false, "kinetic_energy": "O 95%"}, {"frequency_cm-1": 349, "symmetry": "Ag", "relative_intensity": null, "raman_active": true, "kinetic_energy": "Ti 53%, O 31%, Fe 16%"}, {"frequency_cm-1": 364, "symmetry": "Bu (⊥ b)", "relative_intensity": 58, "raman_active": false, "kinetic_energy": "O 78%"}, {"frequency_cm-1": 393, "symmetry": "Bu (⊥ b)", "relative_intensity": 21, "raman_active": false, "kinetic_energy": "O 58%, Fe 26%, Ti 16%"}, {"frequency_cm-1": 406, "symmetry": "Bg", "relative_intensity": null, "raman_active": true, "kinetic_energy": "O 39%, Ti 35%, Fe 26%"}, {"frequency_cm-1": 427, "symmetry": "Ag", "relative_intensity": null, "raman_active": true, "kinetic_energy": "O 75%, Ti 21%"}, {"frequency_cm-1": 440, "symmetry": "Bg", "relative_intensity": null, "raman_active": true, "kinetic_energy": "O 86%"}, {"frequency_cm-1": 494, "symmetry": "Au (∥ b)", "relative_intensity": 58, "raman_active": false, "kinetic_energy": "O 74%, Ti 26%"}, {"frequency_cm-1": 508, "symmetry": "Ag", "relative_intensity": null, "raman_active": true, "kinetic_energy": "Ti 68%, O 30%"}, {"frequency_cm-1": 536, "symmetry": "Bu (⊥ b)", "relative_intensity": 95, "raman_active": false, "kinetic_energy": "O 64%, Ti 34%", "motion": "stretches Ti–O"}, {"frequency_cm-1": 635, "symmetry": "Bu (⊥ b)", "relative_intensity": 82, "raman_active": false, "kinetic_energy": "O 88%", "motion": "stretches Ti–O"}, {"frequency_cm-1": 644, "symmetry": "Ag", "relative_intensity": null, "raman_active": true, "kinetic_energy": "O 85%", "motion": "stretches Ti–O"}, {"frequency_cm-1": 659, "symmetry": "Au (∥ b)", "relative_intensity": 100, "raman_active": false, "kinetic_energy": "O 86%", "motion": "stretches Ti–O"}, {"frequency_cm-1": 730, "symmetry": "Bg", "relative_intensity": null, "raman_active": true, "kinetic_energy": "O 83%, Ti 16%", "motion": "stretches Ti–O"}, {"frequency_cm-1": 817, "symmetry": "Ag", "relative_intensity": null, "raman_active": true, "kinetic_energy": "O 95%", "motion": "stretches Ti–O"}, {"frequency_cm-1": 909, "symmetry": "Bu (⊥ b)", "relative_intensity": 77, "raman_active": false, "kinetic_energy": "O 96%", "motion": "stretches Ti–O"}]}, "structure": {"cell": {"a": 6.25, "b": 8.59, "c": 5.131, "beta": 100.99}, "sites": [["Fe", "4g", 0, 0.3132, 0], ["Ti", "4i", 0.2545, 0, 0.3928], ["O", "2c", 0, 0, 0.5], ["O", "4i", 0.4364, 0, 0.7383], ["O", "8j", 0.2259, 0.1796, 0.1964]], "relaxed_in": "r²SCAN+U (U = 2.5 eV on Fe and 1.4 eV on Ti)", "starting_structure": "a calculated one from the Alexandria database"}, "ground_state": {"method": "r²SCAN+U", "program": "dft", "energy_above_hull_meV_per_atom": 91, "magnetic_order": "antiferromagnetic"}, "notes_on_the_results": {"notes": ["The second strongest line, at 536 cm⁻¹, is 95% as strong as the strongest, so a small error could make them change places.", "The Born charges, as means over directions and each element's atoms, are 3.87 for Fe, 5.10 for Ti and −2.56 for O. A line's dipole needn't follow from the mean Born charges, since their principal values run from −6.82 to −0.90 for O."]}, "run_times": {"this_property": ["r²SCAN+U finite-difference Γ-point phonons with their ground state (11 atoms, 120 k-points, spin-polarised): 3.1 min on 16 vCPUs (Intel Xeon).", "r²SCAN+U single point with Berry-phase polarisation, 20 runs (11 atoms, 6×6×6 k-mesh, spin-polarised): 11 to 28 s each on 16 vCPUs, summing to 7.0 min.", "HSE06 single point (11 atoms, 36 k-points, spin-polarised): 21 s on 16 vCPUs (Intel Xeon).", "HSE06 DFPT permittivity and Born charges with their ground state (11 atoms, 36 k-points, further k-points of its own for the field's response, spin-polarised): 5.1 min on 16 vCPUs (Intel Xeon).", "Together these used 4.1 vCPU-hours."]}}